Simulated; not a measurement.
{"formula": "VMnFeGe", "space_group": "F-43m", "property": "Bader charges", "method": {"name": "r²SCAN, with Bader's analysis of the density", "program": "our DFT code", "known_error": "In our tests on over 100 crystals, our DFT code's and VASP's mean charges of an element differed by 0.01 e in the median, and by about 0.3 e at most, in perchlorates, where our DFT code's match a calculation with all the electrons."}, "notes": ["A Bader charge is not an oxidation state: in a salt it's usually smaller, and in an alloy it also counts how the atoms share the space.", "Our own script averages the atoms' charges, and gives any maximum of the density on a bond between two like atoms of a non-metal or metalloid to those atoms.", "Electrons between the atoms, as in an electride, count as an atom's unless the density has a maximum there.", "The remaining notes are on the crystal's structure and ground state.", "r²SCAN puts the magnetic metals Cr, Fe and Co too low in energy beside many of their compounds, so one that has been made can seem unstable, most of all where that element is among its competing phases."], "caution": "The crystal's structure or ground state is in some doubt; see the notes after the results.", "values": {"mean_charges_e": {"V": 0.98, "Mn": -0.16, "Fe": -0.43, "Ge": -0.38}, "mean_basin_volumes_Å3": {"V": 9.2, "Mn": 11.2, "Fe": 11.7, "Ge": 13.5}}, "structure": {"cell": {"a": 5.674}, "sites": [["V", "4a", 0, 0, 0], ["Mn", "4c", 0.25, 0.25, 0.25], ["Fe", "4d", 0.75, 0.75, 0.75], ["Ge", "4b", 0.5, 0.5, 0.5]], "relaxed_in": "r²SCAN", "starting_structure": "a calculated one from the Open Quantum Materials Database"}, "ground_state": {"method": "r²SCAN", "program": "our DFT code", "energy_above_hull_meV_per_atom": 99, "magnetic_order": "none"}, "notes_on_the_results": {"notes": ["The remaining notes are on the crystal's structure and ground state.", "The ground state's bands, in r²SCAN, touch or overlap only slightly, and that functional can close a real gap."]}, "run_times": {"this_property": ["Our DFT code, r²SCAN single point with Bader charges (4 atoms, 17×17×17 k-mesh): 16 s on 4 vCPUs (AMD EPYC)."]}}